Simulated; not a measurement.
{"formula": "Cu2C2N3H2Cl2", "space_group": "Imma", "property": "phonon spectrum", "method": {"name": "harmonic phonons by finite displacements in r²SCAN", "program": "Our DFT code for the forces and phonopy 4.13 for the interpolation, with our own scripts for the force constants and sums", "known_error": "In our tests of r²SCAN, 11 of 136 crystals with a measured structure had an imaginary mode, and in 7 crystals whose lowest mode was at 20i to 73i cm⁻¹, VASP's lay within 9 cm⁻¹ of it."}, "notes": ["The force constants are from frozen waves at 5 distinct wavevectors, on a superlattice that is at least 13 Å across.", "The electrons are smeared by 0.15 eV, which weakens any anomaly that comes from the Fermi surface.", "The zone's boundary is listed only where a wave doubles the cell.", "The k-points can move a metal's low modes far: in our tests a denser mesh raised one by half in one metal, and made a large imaginary one real in another.", "The spectrum is that of this magnetic state, and weak moments that the real metal lacks could hide an instability.", "The dispersion's lines are in the reciprocal axes of the conventional cell, and run from Γ up to the wave that doubles the primitive cell. A point with * is interpolated, which is least sure for the lowest branches, and can make a real mode imaginary.", "A negative frequency is an imaginary one.", "Wavevectors q are in the reciprocal axes of the conventional cell.", "The remaining notes are on the crystal's structure and ground state.", "r²SCAN binds monovalent Cu in halides too weakly against divalent Cu and the metal, by 0.3 to 0.5 eV for each Cu atom in our tests against measurement. So it makes the real CuCl, CuBr and CuI unstable, and halides with less Cu too stable.", "Without a U, r²SCAN can turn an insulating salt or complex with moments into a metal.", "r²SCAN can give a metal moments that are too large, or that the real one lacks, and can choose the wrong order."], "caution": "Some of these results are doubtful; see the notes after them.", "structure": {"cell": {"a": 6.732, "b": 7.097, "c": 12.119}, "sites": [["Cu", "4c", 0.25, 0.25, 0.25], ["Cu", "4e", 0, 0.25, 0.7174], ["C", "8i", 0.1574, 0.25, 0.4898], ["N", "4e", 0, 0.25, 0.5586], ["N", "8i", 0.1011, 0.25, 0.3854], ["H", "8i", 0.19, 0.25, 0.9839], ["Cl", "8h", 0, 0.0035, 0.1738]], "relaxed_in": "r²SCAN", "starting_structure": "a measured one from the Crystallography Open Database"}, "values": {"has_imaginary_modes": true, "most_imaginary_frequency_cm-1": -91, "most_imaginary_at": "q = (0, 0, 1)", "highest_frequency_cm-1": 3286, "optical_frequencies_at_gamma_cm-1": [-88, 32, 47, 49, 59, 68, 79, 99, 108, 116, 121, 128, 136, 140, 148, 154, 159, 167, 179, 185, 195, 219, 221, 244, 245, 268, 275, 278, 298, 301, 344, 350, 411, 661, 670, 672, 677, 848, 852, 857, 865, 1008, 1011, 1054, 1060, 1111, 1117, 1192, 1194, 1219, 1221, 1315, 1315, 1327, 1328, 1453, 1459, 1533, 1537, 3277, 3278, 3286, 3286], "frequencies_at_zone_boundary_cm-1": {"q = (0, 0, 1)": [-91, 27, 32, 40, 44, 57, 64, 65, 76, 92, 106, 110, 117, 120, 125, 127, 134, 135, 145, 157, 167, 176, 189, 201, 205, 215, 235, 257, 271, 271, 284, 300, 301, 343, 349, 411, 661, 672, 674, 675, 848, 851, 857, 865, 1008, 1010, 1053, 1060, 1113, 1116, 1190, 1196, 1220, 1221, 1314, 1315, 1325, 1330, 1454, 1457, 1533, 1536, 3277, 3278, 3286, 3286], "q = (0, 1/2, 1/2)": [-44, 7, 35, 39, 54, 67, 70, 78, 80, 82, 113, 114, 121, 123, 123, 131, 132, 151, 153, 155, 167, 174, 179, 197, 211, 217, 252, 259, 263, 264, 279, 299, 301, 345, 349, 411, 666, 667, 673, 676, 850, 850, 861, 862, 1008, 1010, 1054, 1060, 1112, 1117, 1192, 1194, 1219, 1221, 1314, 1315, 1326, 1328, 1454, 1458, 1534, 1535, 3277, 3278, 3286, 3286], "q = (1/2, 0, 1/2)": [-37, -37, 33, 42, 42, 56, 65, 77, 86, 92, 105, 105, 113, 116, 123, 129, 137, 143, 152, 154, 157, 178, 179, 183, 234, 238, 249, 252, 257, 260, 279, 280, 330, 333, 385, 386, 657, 664, 675, 678, 851, 854, 855, 862, 1005, 1007, 1059, 1060, 1109, 1109, 1186, 1189, 1226, 1228, 1317, 1317, 1325, 1328, 1458, 1459, 1531, 1534, 3281, 3282, 3282, 3282], "q = (1/2, 1/2, 0)": [40, 40, 52, 52, 63, 63, 81, 81, 99, 99, 108, 108, 109, 109, 129, 129, 145, 145, 157, 157, 160, 160, 172, 172, 242, 242, 246, 246, 264, 264, 274, 274, 331, 331, 386, 386, 661, 661, 677, 677, 852, 852, 859, 859, 1006, 1006, 1059, 1059, 1109, 1109, 1187, 1187, 1227, 1227, 1317, 1317, 1326, 1326, 1458, 1458, 1533, 1533, 3281, 3281, 3282, 3282]}, "dispersion_cm-1": {"(ζ, 0, 0)": {"ζ = 0": [-88, 0, 0, 0, 32, 47, 49, 59, 68, 79, 99, 108, 116, 121, 128, 136, 140, 148, 154, 159, 167, 179, 185, 195, 219, 221, 244, 245, 268, 275, 278, 298, 301, 344, 350, 411, 661, 670, 672, 677, 848, 852, 857, 865, 1008, 1011, 1054, 1060, 1111, 1117, 1192, 1194, 1219, 1221, 1315, 1315, 1327, 1328, 1453, 1459, 1533, 1537, 3277, 3278, 3286, 3286], "ζ = 1/2*": [-39, -36, 36, 41, 47, 55, 69, 70, 84, 88, 104, 112, 114, 122, 128, 129, 135, 138, 143, 154, 158, 174, 182, 187, 234, 238, 248, 252, 256, 260, 280, 280, 329, 334, 385, 386, 657, 664, 675, 678, 851, 854, 854, 862, 1005, 1007, 1059, 1060, 1109, 1109, 1186, 1189, 1226, 1228, 1317, 1317, 1325, 1328, 1458, 1459, 1531, 1534, 3281, 3282, 3282, 3282], "ζ = 1": [-91, 27, 32, 40, 44, 57, 64, 65, 76, 92, 106, 110, 117, 120, 125, 127, 134, 135, 145, 157, 167, 176, 189, 201, 205, 215, 235, 257, 271, 271, 284, 300, 301, 343, 349, 411, 661, 672, 674, 675, 848, 851, 857, 865, 1008, 1010, 1053, 1060, 1113, 1116, 1190, 1196, 1220, 1221, 1314, 1315, 1325, 1330, 1454, 1457, 1533, 1536, 3277, 3278, 3286, 3286]}, "(0, ζ, 0)": {"ζ = 0": [-88, 0, 0, 0, 32, 47, 49, 59, 68, 79, 99, 108, 116, 121, 128, 136, 140, 148, 154, 159, 167, 179, 185, 195, 219, 221, 244, 245, 268, 275, 278, 298, 301, 344, 350, 411, 661, 670, 672, 677, 848, 852, 857, 865, 1008, 1011, 1054, 1060, 1111, 1117, 1192, 1194, 1219, 1221, 1315, 1315, 1327, 1328, 1453, 1459, 1533, 1537, 3277, 3278, 3286, 3286], "ζ = 1/2*": [-47, 28, 33, 39, 56, 66, 67, 71, 73, 93, 106, 114, 120, 126, 128, 132, 133, 152, 154, 155, 167, 174, 174, 200, 207, 222, 247, 261, 263, 269, 276, 299, 301, 344, 350, 411, 666, 667, 673, 676, 850, 850, 861, 862, 1009, 1010, 1054, 1060, 1112, 1117, 1192, 1194, 1219, 1221, 1315, 1315, 1326, 1329, 1454, 1458, 1534, 1535, 3278, 3278, 3286, 3286], "ζ = 1": [-91, 27, 32, 40, 44, 57, 64, 65, 76, 92, 106, 110, 117, 120, 125, 127, 134, 135, 145, 157, 167, 176, 189, 201, 205, 215, 235, 257, 271, 271, 284, 300, 301, 343, 349, 411, 661, 672, 674, 675, 848, 851, 857, 865, 1008, 1010, 1053, 1060, 1113, 1116, 1190, 1196, 1220, 1221, 1314, 1315, 1325, 1330, 1454, 1457, 1533, 1536, 3277, 3278, 3286, 3286]}, "(0, 0, ζ)": {"ζ = 0": [-88, 0, 0, 0, 32, 47, 49, 59, 68, 79, 99, 108, 116, 121, 128, 136, 140, 148, 154, 159, 167, 179, 185, 195, 219, 221, 244, 245, 268, 275, 278, 298, 301, 344, 350, 411, 661, 670, 672, 677, 848, 852, 857, 865, 1008, 1011, 1054, 1060, 1111, 1117, 1192, 1194, 1219, 1221, 1315, 1315, 1327, 1328, 1453, 1459, 1533, 1537, 3277, 3278, 3286, 3286], "ζ = 1/2*": [-90, 19, 22, 32, 45, 47, 58, 59, 76, 85, 102, 109, 122, 124, 124, 127, 131, 138, 152, 162, 170, 174, 191, 199, 210, 216, 239, 254, 270, 273, 280, 299, 302, 345, 349, 411, 661, 671, 673, 676, 848, 851, 857, 865, 1008, 1011, 1054, 1060, 1112, 1117, 1191, 1195, 1219, 1221, 1314, 1315, 1326, 1329, 1454, 1458, 1533, 1536, 3277, 3278, 3286, 3286], "ζ = 1": [-91, 27, 32, 40, 44, 57, 64, 65, 76, 92, 106, 110, 117, 120, 125, 127, 134, 135, 145, 157, 167, 176, 189, 201, 205, 215, 235, 257, 271, 271, 284, 300, 301, 343, 349, 411, 661, 672, 674, 675, 848, 851, 857, 865, 1008, 1010, 1053, 1060, 1113, 1116, 1190, 1196, 1220, 1221, 1314, 1315, 1325, 1330, 1454, 1457, 1533, 1536, 3277, 3278, 3286, 3286]}}, "density_of_states": {"bin_width_cm-1": 200, "percent_of_modes": [35, 17, 1, 6, 6, 12, 9, 6, 0, 0, 0, 0, 0, 0, 0, 0, 6], "percent_imaginary": 1.4}, "mean_frequency_cm-1": null, "zero_point_energy_meV_per_atom": null, "vibrational_entropy_J_per_K_mol_atoms": null, "isochoric_heat_capacity_J_per_K_mol_atoms": null}, "ground_state": {"method": "r²SCAN", "program": "our DFT code", "energy_above_hull_meV_per_atom": 150, "magnetic_order": "ferromagnetic", "kind_of_order_is_decided_in_this_method": false}, "notes_on_the_results": {"notes": ["The imaginary modes weren't calculated again with more k-points, although too few can make one where the bands are steep.", "There are imaginary modes at 4 of the 5 wavevectors that were calculated. The lowest calculated mode is 91i cm⁻¹ at the zone-boundary point q = (0, 0, 1). It has 99% of its kinetic energy on Cl, and moves the atoms mostly along a. Cl moves furthest. So in r²SCAN the crystal would distort at 0 K, but that functional can invent such a mode in a magnetic metal. In our test it gave a stable ferromagnet (hcp Co) a mode of about 250i cm⁻¹ in two codes, where PBEsol has a real one at 266 cm⁻¹.", "The sums over the modes don't count as values, since they need every mode to be real. With every imaginary mode, which is 1.4% of all, taken as a real one of the same size, the sums over the zone give a mean frequency of 723 cm⁻¹, a zero-point energy of 134.5 meV per atom, and at 298 K an entropy of 20.4 and a heat capacity of 14.5 J/(K·mol of atoms). The lowest gap in the spectrum runs from 411 to 657 cm⁻¹.", "It's calculated as a metal, without LO–TO splitting, so if the real crystal has a gap, the top of each band of modes may be too low.", "The forces are those of its calculated ferromagnetic order at 0 K.", "The remaining notes are on the crystal's structure and ground state.", "The magnetic order is undecided, since the lowest states are too close to rank with confidence."]}, "run_times": {"this_property": ["Our DFT code, r²SCAN single point, 95 runs (spin-polarised): from 18 s (22 atoms, 128 k-points) to 1.9 min (44 atoms, 64 k-points) on 16 vCPUs, summing to 2.0 h.", "phonopy, phonon spectrum and thermal properties from given force constants (22 atoms): 2 s on 4 vCPUs (AMD EPYC).", "phonopy, phonon density of states from given force constants (22 atoms): 2 s on 4 vCPUs (AMD EPYC).", "phonopy, phonon dispersion from given force constants (22 atoms): 2 s on 4 vCPUs (AMD EPYC).", "Together these used 31 vCPU-hours."]}}